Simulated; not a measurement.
{"formula": "Tl2HgSnTe4", "space_group": "I-42m", "property": "Raman spectrum", "method": {"name": "harmonic modes at Γ, from force constants by displacements in r²SCAN+rVV10, and Born charges and Raman tensors by perturbation theory in r²SCAN, with Placzek's formula for a powder's areas at 532 nm and 300 K, off resonance", "program": "The DFT code, with our own scripts for the modes, their symmetries and their areas", "known_error": "In our tests on 40 insulators, half of 110 measured Raman lines were met within 1.4%, and nine in ten within 7%."}, "notes": ["Strongest means of largest area. Widths aren't calculated, and a narrow line may stand taller.", "Only a few kinds of bond are examined in naming a mode's motion, so it may also stretch others.", "The vibrations are calculated without spin–orbit coupling, which can shift them with such heavy atoms.", "Stability away from Γ wasn't calculated."], "caution": "Some of these results are doubtful; see the notes after them.", "values": {"lines_allowed_by_symmetry": 13, "strongest_line_cm-1": null, "strongest_line_percent_of_area": null, "strongest_line_efficiency_1e-9_per_cm_per_sr": null, "total_efficiency_1e-9_per_cm_per_sr": null, "lines": [{"frequency_cm-1": 24, "symmetry": "E", "area_percent_of_strongest": null, "kinetic_energy_and_motion": "Tl 64%, Hg 24%"}, {"frequency_cm-1": 25, "symmetry": "B2", "area_percent_of_strongest": null, "kinetic_energy_and_motion": "Tl 67%, Te 19%"}, {"frequency_cm-1": 34, "symmetry": "E", "area_percent_of_strongest": null, "kinetic_energy_and_motion": "Tl 52%, Hg 33%"}, {"frequency_cm-1": 43, "symmetry": "E", "area_percent_of_strongest": null, "kinetic_energy_and_motion": "Tl 42%, Te 34%, Sn 23%"}, {"frequency_cm-1": 73, "symmetry": "E", "area_percent_of_strongest": null, "kinetic_energy_and_motion": "Te 81%"}, {"frequency_cm-1": 75, "symmetry": "B2", "area_percent_of_strongest": null, "kinetic_energy_and_motion": "Te 42%, Hg 42%, Sn 16%"}, {"frequency_cm-1": 77, "symmetry": "B1", "area_percent_of_strongest": null, "kinetic_energy_and_motion": "Te 100%"}, {"frequency_cm-1": 93, "symmetry": "E", "area_percent_of_strongest": null, "kinetic_energy_and_motion": "Te 77%, Hg 20%; stretches Hg–Te"}, {"frequency_cm-1": 102, "symmetry": "A1", "area_percent_of_strongest": null, "kinetic_energy_and_motion": "Te 100%"}, {"frequency_cm-1": 110, "symmetry": "B2", "area_percent_of_strongest": null, "kinetic_energy_and_motion": "Te 56%, Hg 30%; stretches Hg–Te"}, {"frequency_cm-1": 128, "symmetry": "A1", "area_percent_of_strongest": null, "kinetic_energy_and_motion": "Te 100%"}, {"frequency_cm-1": 174, "symmetry": "E", "area_percent_of_strongest": null, "kinetic_energy_and_motion": "Sn 56%, Te 43%; stretches Sn–Te"}, {"frequency_cm-1": 186, "symmetry": "B2", "area_percent_of_strongest": null, "kinetic_energy_and_motion": "Sn 54%, Te 42%; stretches Sn–Te"}], "optical_modes_by_where_symmetry_allows_them": {"Raman": "2A1 + B1", "Raman and infrared": "4B2 + 6E", "neither Raman nor infrared": "2A2"}, "mean_electronic_permittivity": 13.63}, "structure": {"cell": {"a": 8.491, "c": 7.223}, "sites": [["Tl", "4c", 0, 0.5, 0], ["Hg", "2a", 0, 0, 0], ["Sn", "2b", 0, 0, 0.5], ["Te", "8i", 0.1819, 0.1819, 0.2606]], "relaxed_in": "r²SCAN+rVV10", "starting_structure": "a measured one from the Crystallography Open Database"}, "ground_state": {"method": "r²SCAN+rVV10", "program": "dft", "energy_above_hull_meV_per_atom": 0, "magnetic_order": "none"}, "notes_on_the_results": {"notes": ["In r²SCAN+rVV10 the crystal has almost no gap, so any laser would be in resonance.", "In r²SCAN+rVV10 the least direct gap is only 0.62 eV, under our limit of 0.7 eV, below which a response of third order depends strongly on the gap, and may not be converged. So the lines' areas are unsettled, and nothing that rests on them counts as a value.", "Its lines under 50 cm⁻¹ aren't counted among the strongest, in the shares or in the efficiencies. They lie close to the laser's own line, and their areas go nearly as the inverse square of an unsure frequency. As calculated, and in percent of the strongest line above 50 cm⁻¹, those areas are 12 at 24, 2 at 25, 32 at 34 and 37 at 43 cm⁻¹.", "By the unsettled areas, the line of largest area above 50 cm⁻¹, at 128 cm⁻¹ and of symmetry A1, has an efficiency of 100116 × 10⁻⁹ per cm and steradian, and 63% of the area of all the transverse lines above 50 cm⁻¹. Together, they have 160088 × 10⁻⁹ per cm and steradian.", "In the vibration at 128 cm⁻¹, with the largest move of an atom taken as 0.1 Å, the first-order changes of length include +0.09 Å for Sn–Te (2.79 Å long) and +0.05 Å for Hg–Te (2.88 Å long).", "With a least direct gap of only 0.62 eV in r²SCAN+rVV10, the Raman strengths are rough, and in our test a gap of 1.2 eV gave ZnO the wrong strongest line. They grow fast as a gap narrows, so any error in the gap shows in them, and a laser of 2.33 eV that is near the real gap, or above it, gives other strengths, by resonance.", "Polar modes are given at their transverse frequencies, with only the Raman area that is scattered within about 15 cm⁻¹ of those. Their longitudinal and oblique waves scatter at other frequencies, up to 192 cm⁻¹, and are left out of the lines, the total and the shares.", "The remaining notes are on the crystal's structure and ground state.", "In r²SCAN+rVV10, a gap as narrow as this crystal's is often half the real one, or less."]}, "run_times": {"this_property": ["r²SCAN+rVV10 finite-difference Γ-point phonons with their ground state, 2 runs (8 atoms): 60 s (144 k-points) and 3.2 min (576 k-points) on 16 vCPUs (AMD EPYC).", "r²SCAN DFPT permittivity and Born charges with their ground state (8 atoms, 144 k-points, 504-point k-mesh for the density and further k-points of its own for the field's response): 35 min on 4 vCPUs (AMD EPYC 7R43).", "r²SCAN DFPT Raman tensors and χ⁽²⁾ with their ground state (8 atoms, 4×4×4 k-mesh, 8×8×8 k-mesh for the density and further k-points of its own for the field's response): 16 min on 16 vCPUs (AMD EPYC).", "Together these used 7.7 vCPU-hours."]}}